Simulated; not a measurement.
{"formula": "La2YAg6", "space_group": "P6/mmm", "property": "relaxed structure and formation energy", "method": {"name": "r²SCAN", "program": "dft", "known_error": "On alloys and other crystals with few anions or none in our tests, it missed measured formation enthalpies by 0.05 eV per atom and volumes by 1.5% on average. Its competing phases and elements may have used any of our builds. Put on one zero, their energies agreed within 0.13 meV per atom in nine of ten, but about one magnetic run in fifty ended in another state."}, "notes": ["A learned potential took the relaxation's first steps, and DFT finished it. No distortion of lower symmetry was looked for, except any that an order of spins or orbitals brings, so the crystal may be unstable against one.", "The hull is built from a list of measured and predicted phases of these elements, in the same method. Most of those were relaxed by a learned potential and then loosely by DFT, which in a few left the potential's cell as it was.", "In our tests the cohesive energies of 22 transition metals missed by 0.4 eV per atom on average, and a compound carries its elements' errors in proportion.", "The states at the Fermi level are averaged over about 0.1 eV.", "The formation energy is relative to double hcp La, hcp Y (ferromagnetic in r²SCAN, unlike the real metal; the moments lower that metal by about 40 meV per Y atom) and fcc Ag.", "Our list of phases has no other structure of this formula, so none was compared."], "values": {"formation_energy_eV_per_atom": -0.27, "energy_above_hull_meV_per_atom": 35, "cohesive_energy_eV_per_atom": 3.51, "band_gap_eV": 0.0, "states_at_fermi_level_per_eV_per_atom": 0.76, "unenhanced_sommerfeld_coefficient_mJ_per_K2_per_mol_of_atoms": 1.78, "density_g_per_cm3": 7.88, "volume_Å3_per_atom": 23.73, "magnetic_order": "none", "dimensions_of_bonding": 3, "is_polar": false, "nearest_neighbours_Å": {"Ag–Ag": 2.73, "Y–Ag": 3.27, "La–Ag": 3.31}, "neighbours": {"La": "12 Ag at 3.31 Å and 2 La at 3.60 Å", "Y": "12 Ag at 3.27 Å and 2 Y at 3.60 Å", "Ag": "3 Ag (2 at 2.73 and 1 at 2.81 Å), 2 Y at 3.27 Å and 4 La at 3.31 Å"}, "lowest_mixture_of_other_formulas": [{"formula": "LaAg2", "space_group": "Imma", "share_of_atoms": 0.667, "formation_energy_eV_per_atom": -0.3, "structure_is_from": "the Materials Project"}, {"formula": "YAg2", "space_group": "I4/mmm", "share_of_atoms": 0.333, "formation_energy_eV_per_atom": -0.315, "structure_is_from": "the Materials Project"}], "energy_above_that_mixture_meV_per_atom": 35}, "structure": {"cell": {"a": 8.273, "c": 3.604}, "sites": [["La", "2c", "1/3", "2/3", 0], ["Y", "1a", 0, 0, 0], ["Ag", "6k", 0.3299, 0, 0.5]], "relaxed_in": "r²SCAN", "before_relaxation": {"source": "a calculated one from the Alexandria database", "space_group": "P6/mmm", "cell": {"a": 8.358, "c": 3.594}, "sites": [["La", "2c", "1/3", "2/3", 0], ["Y", "1a", 0, 0, 0], ["Ag", "6k", 0.3302, 0, 0.5]]}}, "notes_on_the_results": {"notes": ["No lower state came from starting with parallel or opposed spins."]}, "run_times": {"relaxation_and_ground_state": ["The learned potential PET-MAD, first guess at the structure, which DFT may not use (9 atoms): 12 s on 4 vCPUs (AMD EPYC).", "r²SCAN single point, 8 runs (9 atoms): from 9 s (250 k-points, light settings) to 25 s (250 k-points, spin-polarised, light settings) on 4 vCPUs (AMD EPYC), summing to 2.2 min.", "r²SCAN single point, 3 runs (18 atoms, spin-polarised, light settings): from 9 s (5×5×5 k-mesh) to 32 s (180 k-points) on 16 vCPUs (AMD EPYC), summing to 54 s.", "r²SCAN relaxation (9 atoms, 275 k-points, 5 steps): 9 s on 16 vCPUs (AMD EPYC).", "r²SCAN single point with band energies (9 atoms, 275 k-points, bands at 108 k-points): 11 s on 16 vCPUs (AMD EPYC).", "Together these used 30 vCPU-minutes."]}}